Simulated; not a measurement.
{"material": "amorphous Zr₈₆Sc₈Hf₆ oxynitride with 13% N", "family": "amorphous high-κ oxides", "design": {"base": "Zr", "second": "Sc", "second_percent": 8, "third": "Hf", "third_percent": 6, "fourth": null, "fourth_percent": 0, "nitrogen": 13}, "nominal_atomic_percent": {"Hf": 2.11, "N": 8.42, "O": 56.37, "Sc": 2.82, "Zr": 30.28}, "method": "One cell of this glass, which learned potentials quenched from the melt and DFT then relaxed. One cell's values scatter about the glass's. Springs kept the hot anions from pairing. So fast a quench leaves more disorder than a real glass has, and the composition may really crystallise or unmix. VASP then calculated the cells in r²SCAN+rVV10 at one k-point, without spin. A cell counts as relaxed if no force is over 0.15 eV/Å. A learned potential proposes how the ions follow a strain or a field, and directions in which it slides are pinned. That can leave one cell's modulus a fifth too high. The moduli are Voigt's averages, an upper bound. Neighbours are counted within 1.32 times the cation's usual distance to its three nearest anions, and their means are over the cations. The mean bond length averages each kind of bond's median. The formation energy is from the elements' crystals and molecules, whose runs had their own cutoff and k-meshes, with no correction. The electrons' responses are plain r²SCAN's. The spectrum is of independent electrons on a finer mesh, with the empty bands raised by HSE06's shift. Tauc's line is fitted where α is 30,000 to 200,000 per cm, and no gap is given where it ends well below the cells' lowest transitions. The index is at 633 nm, from ε∞ in a finite field, with that spectrum's dispersion.", "check_against_measurements": {"summary": "Against measurements on dense films and bulk glasses of oxides and oxynitrides, this method's mean error, and its root-mean-square error in a change, were: density 1% low and 5% (45 cases); Young's modulus 18% low and 21% (29 cases); index 1% high and 3% (34 cases); dielectric constant κ 3% low and 37% (76 cases); Tauc gap 13% low and 23% (31 cases, and 1 with no value). Over amorphous materials of all sorts, they were 1% high and 2% for 50 bond lengths, and 1% high and 13% for 53 coordination numbers. No formation energy or thermal conductivity was compared.", "properties": {"density": {"bar": "met", "least_change_taken_as_resolved": "12%"}, "Young's modulus": {"bar": "missed, with an error in a change of 21% (23% among films), against a bar of 11% and 64% for predicting no change", "least_change_taken_as_resolved": "26%"}, "refractive index": {"bar": "missed, with an error in a change of 4.1% among films, against a bar of 3.5% and 19% for predicting no change", "least_change_taken_as_resolved": "7%"}, "dielectric constant κ": {"bar": "missed, with an error in a change of 37% (45% among films), against a bar of 15% and 90% for predicting no change", "least_change_taken_as_resolved": "57%"}, "Tauc gap": {"bar": "missed, with an error in a change of 23%, against a bar of 9% and 39% for predicting no change", "least_change_taken_as_resolved": "26%"}, "mean bond length": {"bar": "missed, with an error in a change of 2.7% among films, against a bar of 2% and 22% for predicting no change", "least_change_taken_as_resolved": "4%"}, "mean coordination number": {"bar": "missed, with an error in a change of 13% (15% among films), against a bar of 10% and 69% for predicting no change", "least_change_taken_as_resolved": "17%"}}}, "known_limit": "In the comparison with measurements, five of nine films with much La or Zr had a calculated κ of 1.6 to 1.8 times the measured one, though two of LaLuO₃ had a third too little. So a rise in κ that comes from adding either may not be real.", "atoms_in_the_cell": {"Hf": 3, "N": 8, "O": 55, "Sc": 2, "Zr": 29}, "density_g_per_cm3": 5.916, "youngs_modulus_gpa": 156.046, "mean_coordination": 6.412, "mean_bond_length_angstrom": 2.151, "formation_energy_ev_per_atom": -3.402, "bulk_modulus_gpa": 136.452, "shear_modulus_gpa": 59.587, "failures": [], "structure_from_the_learned_potential": {"cubic_cell_side_angstrom": 10.615, "positions_angstrom": {"Hf": [[3.956, 9.605, 6.259], [5.525, 7.108, 9.004], [6.296, 1.115, 5.579]], "N": [[9.862, 1.153, 4.793], [8.974, 2.314, 10.424], [2.064, 5.181, 6.215], [2.591, 8.008, 6.215], [10.324, 9.401, 6.2], [4.004, 3.106, 10.453], [7.83, 7.765, 1.46], [10.438, 0.277, 1.189]], "O": [[8.211, 7.491, 4.28], [6.957, 5.946, 9.728], [7.427, 2.736, 6.399], [6.685, 3.504, 8.915], [1.475, 5.351, 8.813], [9.593, 4.293, 8.29], [9.6, 8.107, 9.63], [5.405, 7.626, 2.616], [7.232, 8.384, 8.405], [3.055, 5.846, 3.704], [7.04, 2.03, 3.82], [10.014, 5.678, 10.491], [0.922, 3.096, 0.817], [1.466, 2.944, 3.89], [7.983, 0.428, 8.193], [6.19, 2.585, 1.307], [2.064, 5.712, 1.054], [2.394, 0.781, 2.707], [10.168, 4.286, 5.565], [4.462, 5.954, 10.391], [4.63, 0.288, 4.791], [2.812, 8.246, 0.625], [5.286, 8.704, 10.408], [7.838, 4.767, 4.139], [7.608, 5.596, 7.005], [7.445, 10.376, 0.132], [5.479, 5.151, 4.968], [10.225, 2.073, 7.409], [1.809, 8.029, 8.881], [10.61, 10.518, 8.737], [10.388, 5.2, 2.863], [0.251, 9.79, 3.404], [1.737, 2.623, 8.972], [5.261, 0.7, 7.338], [2.184, 10.515, 5.284], [0.287, 8.13, 1.35], [4.683, 0.573, 9.832], [4.63, 8.875, 8.109], [5.208, 0.168, 2.003], [7.728, 4.793, 1.378], [9.755, 7.014, 7.332], [2.571, 8.326, 3.123], [4.888, 6.092, 7.41], [5.026, 8.188, 5.403], [2.378, 0.276, 0.168], [4.931, 2.774, 5.313], [4.295, 3.552, 7.72], [5.33, 5.153, 2.131], [4.024, 2.736, 2.909], [9.29, 2.587, 2.581], [8.04, 10.238, 2.601], [0.328, 6.838, 5.038], [7.42, 10.112, 5.705], [2.158, 2.224, 6.419], [2.655, 0.037, 7.917]], "Sc": [[8.785, 2.947, 4.7], [0.971, 7.027, 10.469]], "Zr": [[6.277, 10.191, 8.914], [7.178, 6.389, 2.745], [8.782, 6.066, 8.877], [0.9, 3.775, 7.316], [3.146, 1.772, 4.589], [3.204, 9.4, 9.55], [8.418, 2.541, 8.407], [9.209, 9.064, 0.822], [1.672, 9.615, 1.759], [8.9, 6.058, 5.479], [3.7, 1.913, 8.504], [5.89, 4.331, 0.125], [0.253, 1.426, 10.215], [4.029, 6.516, 5.528], [9.179, 9.246, 7.933], [3.996, 1.485, 1.242], [0.312, 1.387, 3.068], [0.801, 0.527, 6.808], [2.315, 4.202, 10.349], [9.696, 4.282, 1.294], [5.724, 3.62, 3.523], [7.872, 1.44, 1.481], [1.279, 6.839, 7.219], [1.305, 8.597, 4.696], [5.919, 4.258, 6.85], [6.237, 9.155, 1.579], [1.243, 4.954, 4.251], [3.668, 6.702, 1.928], [8.972, 9.902, 4.533]]}}, "structure_relaxed_by_dft": {"cubic_cell_side_angstrom": 10.616, "positions_angstrom": {"Hf": [[3.971, 9.62, 6.252], [5.526, 7.119, 8.992], [6.305, 1.119, 5.56]], "N": [[9.886, 1.159, 4.798], [8.92, 2.314, 10.461], [2.046, 5.187, 6.211], [2.591, 8.024, 6.223], [10.336, 9.389, 6.193], [3.985, 3.105, 10.483], [7.817, 7.774, 1.473], [10.504, 0.251, 1.161]], "O": [[8.217, 7.499, 4.292], [6.957, 5.955, 9.727], [7.438, 2.726, 6.39], [6.653, 3.521, 8.897], [1.48, 5.35, 8.816], [9.585, 4.296, 8.295], [9.596, 8.074, 9.643], [5.399, 7.652, 2.63], [7.231, 8.372, 8.414], [3.032, 5.85, 3.71], [7.035, 2.021, 3.796], [10.005, 5.647, 10.506], [0.877, 3.07, 0.829], [1.468, 2.941, 3.88], [7.985, 0.435, 8.2], [6.153, 2.692, 1.344], [2.052, 5.699, 1.077], [2.438, 0.772, 2.696], [10.167, 4.282, 5.576], [4.463, 5.975, 10.376], [4.644, 0.288, 4.765], [2.803, 8.228, 0.612], [5.272, 8.703, 10.412], [7.825, 4.768, 4.153], [7.602, 5.591, 7.007], [7.484, 10.337, 0.121], [5.463, 5.163, 4.958], [10.232, 2.057, 7.483], [1.798, 8.026, 8.888], [0.006, 10.48, 8.734], [10.332, 5.145, 2.875], [0.27, 9.803, 3.4], [1.734, 2.613, 8.989], [5.263, 0.681, 7.312], [2.198, 10.516, 5.278], [0.294, 8.126, 1.349], [4.749, 0.604, 9.84], [4.639, 8.874, 8.105], [5.53, 0.341, 1.955], [7.687, 4.824, 1.395], [9.742, 7.025, 7.319], [2.601, 8.342, 3.117], [4.889, 6.076, 7.409], [5.032, 8.185, 5.421], [2.461, 0.268, 0.165], [4.951, 2.778, 5.311], [4.269, 3.533, 7.711], [5.287, 5.184, 2.134], [4.019, 2.737, 2.925], [9.244, 2.537, 2.579], [8.105, 10.203, 2.608], [0.33, 6.846, 5.018], [7.442, 10.121, 5.713], [2.14, 2.229, 6.415], [2.663, 0.034, 7.913]], "Sc": [[8.793, 2.949, 4.688], [0.96, 7.012, 10.471]], "Zr": [[6.291, 10.192, 8.908], [7.161, 6.405, 2.766], [8.776, 6.075, 8.885], [0.902, 3.777, 7.326], [3.149, 1.775, 4.595], [3.2, 9.384, 9.539], [8.397, 2.554, 8.416], [9.226, 9.079, 0.84], [1.689, 9.624, 1.736], [8.896, 6.053, 5.487], [3.706, 1.899, 8.525], [5.879, 4.387, 0.12], [0.205, 1.446, 10.19], [4.017, 6.514, 5.536], [9.188, 9.234, 7.937], [4.07, 1.5, 1.245], [0.318, 1.393, 3.043], [0.8, 0.526, 6.805], [2.278, 4.181, 10.373], [9.634, 4.236, 1.281], [5.717, 3.64, 3.503], [7.724, 1.397, 1.546], [1.272, 6.854, 7.205], [1.319, 8.601, 4.68], [5.901, 4.251, 6.848], [6.244, 9.134, 1.571], [1.226, 4.955, 4.222], [3.649, 6.71, 1.931], [8.988, 9.882, 4.542]]}}, "run_times": ["melt and quench on the learned potential PET-MAD-S 1.6 (with VASP's single points, to correct its pressure), 6 runs (97 to 102 atoms): 4,381 to 8,682 s each on 4 vCPUs (AMD EPYC).", "r²SCAN+rVV10 relaxation in VASP, 5 runs (97 to 102 atoms): 231 to 1,693 s each on 16 vCPUs (AMD EPYC, Intel Xeon).", "r²SCAN response to a field in VASP, 4 runs (97 to 102 atoms): 1,131 to 2,699 s each on 16 vCPUs (AMD EPYC, Intel Xeon).", "r²SCAN+rVV10 force constants in VASP, 4 runs (97 to 102 atoms): 426 to 1,169 s each on 16 vCPUs (AMD EPYC, Intel Xeon).", "r²SCAN+rVV10 elastic constants in VASP, 5 runs (97 to 102 atoms): 437 to 1,075 s each on 16 vCPUs (AMD EPYC, Intel Xeon).", "HSE06 levels in VASP, 4 runs (97 to 102 atoms): 166 to 387 s each on 16 vCPUs (AMD EPYC, Intel Xeon).", "r²SCAN optical spectrum in VASP, 4 runs (97 to 102 atoms): 644 to 916 s each on 16 vCPUs (AMD EPYC, Intel Xeon)."]}